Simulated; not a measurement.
{"formula": "LuMg", "space_group": "Pm-3m", "property": "plasma frequency and Fermi velocity", "method": {"name": "r²SCAN", "program": "The DFT code and BoltzTraP2 26.3.1", "known_error": "In our tests on 28 metals, its plasma frequencies missed the measured ones by 13% in the median and were mostly too high, most of all in the magnets Fe and FeSn, at 1.7 and 2.6 times the measured."}, "notes": ["BoltzTraP2 interpolated the bands from 146 irreducible k-points. The sums over the Fermi surface are at 300 K, without spin–orbit coupling. The plasma frequency is Drude's, unscreened. All electrons are taken to have one mean free path λ, which isn't calculated. Correlations that make electrons heavier are left out."], "caution": "The crystal's structure or ground state is in some doubt; see the notes after the results.", "values": {"plasma_frequency_eV": 4.99, "rms_fermi_velocity_1e5_m_per_s": 4.92, "resistivity_times_mean_free_path_1e-16_ohm_m2": 11.1}, "structure": {"cell": {"a": 3.718}, "sites": [["Lu", "1a", 0, 0, 0], ["Mg", "1b", 0.5, 0.5, 0.5]], "relaxed_in": "r²SCAN", "starting_structure": "a measured one from the Crystallography Open Database"}, "ground_state": {"method": "r²SCAN", "program": "dft", "energy_above_hull_meV_per_atom": 0, "magnetic_order": "none"}, "notes_on_the_results": {"notes": ["On their own k-mesh, these sums have 1.01 states per eV and atom at the Fermi level.", "The remaining notes are on the crystal's structure and ground state.", "Learned potentials relaxed some other structures of this formula and put them higher, and DFT didn't calculate them, so one may still be lower."]}, "run_times": {"this_property": ["r²SCAN single point with band energies, 3 runs (2 atoms, 864 k-points): from 6 s (bands at 60 k-points) to 7 s (bands at 146 k-points) on 4 vCPUs (AMD EPYC), summing to 19 s.", "BoltzTraP2, band interpolation and Boltzmann transport, 2 runs (2 atoms, 3 bands): 6 s (146 irreducible k-points) and 7 s (60 irreducible k-points) on 4 vCPUs (Intel Xeon).", "Together these used 2.1 vCPU-minutes."]}}